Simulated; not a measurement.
{"formula": "LaCuZnFeO6", "space_group": "Pc", "property": "relaxed structure and formation energy", "method": {"name": "r²SCAN+U (U = 3 eV on Cu and 2.5 eV on Fe)", "program": "dft", "known_error": "On oxides, oxysalts and halides of mono- and divalent Cu in our tests, each left out of the fit of its elements' energies, it missed measured formation enthalpies by 0.02 eV per atom on average. Its competing phases and elements may have used any of our builds. Put on one zero, their energies agreed within 0.13 meV per atom in nine of ten, but about one magnetic run in fifty ended in another state."}, "notes": ["A learned potential took the relaxation's first steps, and DFT finished it. No distortion of lower symmetry was looked for, except any that an order of spins or orbitals brings, so the crystal may be unstable against one.", "The hull is built from a list of measured and predicted phases of these elements, in the same method. Most of those were relaxed by a learned potential and then loosely by DFT, which in a few left the potential's cell as it was.", "The energies of the metals with a U, and of O₂, F₂ and Cl₂, each have a shift that is fitted to measured formation enthalpies.", "A label such as O1 counts that element's sites, in the structure's order.", "Our list of phases has no other structure of this formula, so none was compared.", "Its gap is called direct or indirect in the zone of the magnetic cell, which is twice as large as the crystal's primitive cell and folds its bands.", "In our tests on oxides, the gap in r²SCAN with a U missed measured ones by 0.5 eV on average, and was about as often too wide as too narrow.", "r²SCAN+U can choose the wrong magnetic order, or give one to a crystal that really has none."], "caution": "Some of these results are doubtful; see the notes after them.", "values": {"formation_energy_eV_per_atom": -1.774, "energy_above_hull_meV_per_atom": 155, "band_gap_eV": 0.31, "gap_is_direct": false, "least_direct_gap_eV": 0.37, "density_g_per_cm3": 6.26, "volume_Å3_per_atom": 11.13, "magnetic_order": "antiferromagnetic", "kind_of_order_is_decided_in_this_method": true, "net_moment_μB_per_formula_unit": 0.0, "dimensions_of_bonding": 3, "is_polar": true, "nearest_neighbours_Å": {"Fe–O": 1.8, "Cu–O": 1.83, "Zn–O": 1.99, "La–O": 2.3}, "neighbours": {"La": "10 O at 2.30 to 3.10 Å [1 more O at 3.20 Å]", "Cu": "6 O (4 at 1.83 to 1.89 and 2 at 2.34 to 2.58 Å) [CuO₆ octahedron, uneven bonds, angles 79 to 102°]", "Zn": "6 O (5 at 1.99 to 2.18 and 1 at 2.47 Å)", "Fe": "6 O at 1.80 to 2.05 Å [FeO₆ octahedron, uneven bonds, angles 78 to 97°]", "O1 and O3": "1 Cu at 1.83 to 1.89 Å, 1 Fe at 1.96 to 2.01 Å, 1 Zn at 2.14 to 2.17 Å and 1 La at 2.40 to 2.45 Å", "O2 and O4": "1 Cu at 1.87 to 1.89 Å, 1 Fe at 2.00 to 2.05 Å, 1 Zn at 2.17 to 2.18 Å and 2 La (1 at 2.48 to 2.49 and 1 at 2.87 to 3.10 Å)", "O5": "1 Fe at 1.80 Å, 2 La at 2.30 and 2.89 Å, 1 Cu at 2.34 Å and 1 Zn at 2.47 Å", "O6": "1 Fe at 1.83 Å, 1 Zn at 1.99 Å (Fe–O–Zn 118°), 1 Cu at 2.58 Å and 2 La at 2.66 and 3.02 Å"}, "shortest_distances_of_other_pairs_Å": {"Cu–Zn": 3.07, "Zn–Fe": 3.16, "La–Cu": 3.17, "La–Fe": 3.23, "La–Zn": 3.47, "Cu–Fe": 3.61}, "lowest_mixture_of_other_formulas": [{"formula": "LaFeO3", "space_group": "Pnma", "share_of_atoms": 0.5, "formation_energy_eV_per_atom": -2.848, "structure_is_from": "the Materials Project"}, {"formula": "CuO", "space_group": "C2/c", "share_of_atoms": 0.2, "formation_energy_eV_per_atom": -0.813, "structure_is_from": "the Materials Project"}, {"formula": "ZnO", "space_group": "P6_3mc", "share_of_atoms": 0.2, "formation_energy_eV_per_atom": -1.71, "structure_is_from": "the Materials Project"}, {"formula": "O2", "share_of_atoms": 0.1}], "energy_above_that_mixture_meV_per_atom": 155}, "structure": {"cell": {"a": 5.127, "b": 5.337, "c": 9.419, "beta": 120.23}, "sites": [["La", "2a", 0, 0.2229, 0], ["Cu", "2a", 0.2431, 0.2483, 0.7501], ["Zn", "2a", 0.4258, 0.2819, 0.4862], ["Fe", "2a", 0.7203, 0.2555, 0.2478], ["O", "2a", 0.0552, 0.4935, 0.8132], ["O", "2a", 0.0839, 0.0318, 0.3045], ["O", "2a", 0.4053, 0.489, 0.6789], ["O", "2a", 0.445, 0.0406, 0.6764], ["O", "2a", 0.5875, 0.2751, 0.0316], ["O", "2a", 0.7818, 0.241, 0.4563]], "relaxed_in": "r²SCAN+U (U = 3 eV on Cu and 2.5 eV on Fe)", "before_relaxation": {"source": "a calculated one from the Alexandria database", "space_group": "Pc", "cell": {"a": 5.175, "b": 5.397, "c": 9.536, "beta": 119.86}, "sites": [["La", "2a", 0, 0.2131, 0], ["Cu", "2a", 0.2412, 0.2499, 0.7508], ["Zn", "2a", 0.4259, 0.2898, 0.4867], ["Fe", "2a", 0.7191, 0.2557, 0.2471], ["O", "2a", 0.0498, 0.4872, 0.8159], ["O", "2a", 0.0852, 0.0349, 0.3033], ["O", "2a", 0.3921, 0.4951, 0.6761], ["O", "2a", 0.4415, 0.0451, 0.6735], ["O", "2a", 0.5835, 0.2802, 0.0262], ["O", "2a", 0.7818, 0.2344, 0.4582]]}}, "notes_on_the_results": {"notes": ["Through its 10 O, La shares faces with 2 Cu, 1 Zn and 2 Fe, edges with 2 Cu, 2 Zn and 2 Fe, and corners with 8 La and 3 Zn. Through its 6 O, Cu shares faces with 2 La, edges with 2 La and 2 Zn, and corners with 2 Zn and 6 Fe. Through its 6 O, Zn shares a face with 1 La, edges with 2 La, 2 Cu and 2 Fe, and corners with 3 La, 2 Cu and 2 Fe. Through its 6 O, Fe shares faces with 2 La, edges with 2 La and 2 Zn, and corners with 6 Cu and 2 Zn.", "The formation energy is relative to double hcp La, Cu's fitted energy, hcp Zn, Fe's fitted energy and O₂'s fitted energy.", "Occupations of the d shells' natural orbitals, out of 1 for each spin, with U = 3 eV on Cu and 2.5 eV on Fe: Cu, majority 0.99 × 3, 0.97, 0.68 and minority 0.99 × 3, 0.98, 0.64; Fe, majority 1.00, 0.99 × 2, 0.96, 0.72 and minority 0.38, 0.28, 0.19 × 2, 0.13.", "The electrons with a U may settle in several states, and this is the lowest that a search found in this cell."]}, "run_times": {"relaxation_and_ground_state": ["The learned potential PET-OMat, first guess at the structure, which DFT may not use (20 atoms): 16 s on 4 vCPUs (AMD EPYC).", "r²SCAN+U single point, 6 runs: from 23 s (40 atoms, 12 k-points, spin-polarised, light settings) to 38 s (20 atoms, 120 k-points, light settings) on 4 vCPUs (AMD EPYC), summing to 3.4 min.", "r²SCAN+U single point, 23 runs (spin-polarised): from 19 s (20 atoms, 120 k-points, light settings) to 87 s (40 atoms, 200 k-points) on 16 vCPUs (AMD EPYC), summing to 13 min.", "r²SCAN+U search for the lowest filling of the orbitals, 2 runs (spin-polarised, light settings): 31 s (20 atoms, 12 k-points) and 32 s (40 atoms, 9 k-points) on 4 vCPUs (AMD EPYC).", "r²SCAN+U relaxation (20 atoms, 180 k-points, spin-polarised, 7 steps): 96 s on 16 vCPUs (AMD EPYC).", "r²SCAN+U single point with band energies, 3 runs (40 atoms, 200 k-points, spin-polarised): from 87 s (bands at 19 k-points) to 2.6 min (bands at 121 k-points) on 16 vCPUs (AMD EPYC), summing to 5.8 min.", "Together these used 5.8 vCPU-hours."]}}